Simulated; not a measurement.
{"formula": "ZrTaAl2", "space_group": "Pnma", "property": "orbital make-up of the electronic states", "method": {"name": "r²SCAN, with Löwdin's projections of the states", "program": "our DFT code", "known_error": "In our tests on 61 crystals, our DFT code and VASP agreed within 0.05 eV on a centre and 1 point on a share nine times in ten, but another choice of orbitals often changes a share by 10 to 60% of itself, and typically moves a centre by 0.1 eV, or by 0.3 for an early metal's d and 0.7 for a metal's p."}, "notes": ["Our DFT code projects the states on free atoms' orbitals, made orthogonal by Löwdin's method, and our own script averages over energy, so counts and shares are approximate.", "A shell's centre is the mean energy of the middle 80% of its filled states, over all its element's atoms, and its marks are the means around their 10% and 90% points. Its count includes its share of the bonds, so a formally empty shell has one too.", "Energies are from the Fermi level, and states are counted down to −17 eV. A shell may have gaps between its marks, so its centre is a mean and needn't be a level. Weight in a distant band can pull a mark far out, and the centre too.", "Densities of states are of both spins, and are converged to about 5%, except beside narrow peaks and in dips. Those at the Fermi level are averaged over about 0.1 eV, so beside a steep edge they take in its tail.", "The rest of the states lies in shells that aren't named, such as most elements' outer s, or in no orbital, as between the atoms. Most metals' empty p shells aren't projected on, so their neighbours' counts and shares take in part of that weight.", "These states are calculated without spin–orbit coupling, which would split Ta 5d."], "values": {"filled_shells": {"Zr 4d": {"electrons_per_atom": 3.1, "centre_eV": -1.7, "lower_mark_eV": -4.6, "upper_mark_eV": -0.4}, "Ta 5d": {"electrons_per_atom": 4.1, "centre_eV": -1.54, "lower_mark_eV": -4.0, "upper_mark_eV": -0.4}, "Al 3p": {"electrons_per_atom": 2.3, "centre_eV": -2.84, "lower_mark_eV": -6.4, "upper_mark_eV": -0.8}}, "states_at_the_fermi_level_per_eV_per_atom": 0.41, "mean_states_per_eV_per_atom_in_ranges_from_the_fermi_level": {"−1.5 to 0 eV": 0.92, "−0.3 to 0 eV": 0.61, "0 to 0.3 eV": 0.37, "0 to 1.5 eV": 0.42}, "shares_at_the_fermi_level_percent": {"Ta 5d": 41, "Zr 4d": 35, "Al 3p": 18, "the rest": 6}, "states_at_the_fermi_level_per_eV_per_atom_of_its_element": {"Zr 4d": 0.57, "Ta 5d": 0.67, "Al 3p": 0.15}}, "structure": {"cell": {"a": 7.341, "b": 3.716, "c": 10.722}, "sites": [["Zr", "4c", 0.2284, 0.25, 0.1988], ["Ta", "4c", 0.4521, 0.25, 0.9073], ["Al", "4c", 0.0707, 0.25, 0.8391], ["Al", "4c", 0.3005, 0.25, 0.4862]], "relaxed_in": "r²SCAN", "starting_structure": "a calculated one from the Alexandria database"}, "ground_state": {"method": "r²SCAN", "program": "our DFT code", "energy_above_hull_meV_per_atom": 113, "magnetic_order": "none"}, "notes_on_the_results": {"notes": ["Within 1.5 eV of the Fermi level the density of states, per eV and atom and averaged over about 0.1 eV, is highest (1.28) at −1.15 eV. It stays above half of that from −1.93 to −0.18 eV, which reaches beyond those 1.5 eV. Within 1.5 eV of the Fermi level it is lowest (0.32) at +0.50 eV."]}, "run_times": {"this_property": ["Our DFT code, r²SCAN single point with density of states (16 atoms, 200 k-points, 972-point k-mesh for the density of states): 58 s on 16 vCPUs (Intel Xeon)."]}}